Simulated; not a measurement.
{"formula": "TaWO5", "space_group": "C2/c", "property": "electronic permittivity and Born charges", "method": {"name": "HSE06 perturbation theory, with the ions held, on the structure from r²SCAN+U (U = 3 eV on W), in its magnetic order", "program": "dft", "known_error": "In our tests of HSE06 on 15 magnetic insulators, beside four in which it gave no value or didn't finish, the electronic permittivity was typically 6% from the measured one, and no crystal's mean error was much over 10%, except in two compounds of Eu, whose values were 20 and 51% too high, but no tested crystal had a moment on a 4d or 5d metal."}, "notes": ["The indices and the reflectance, at normal incidence, hold well below the gap and above the vibrations, and the polarisability is by Clausius and Mossotti's relation. A single permittivity is a mean over directions, and the single index and the reflectance follow from the mean electronic permittivity. The principal indices are listed lowest first, and the birefringence is their spread.", "Tensors have x along a and y in the plane of a and b, and a Born tensor is that of the atom at its site's listed position, with a row for each direction of the field. An element's sites are numbered in the structure's order.", "The values leave out spin–orbit coupling.", "The remaining notes are on the crystal's structure and ground state.", "The gap in r²SCAN+U may be too narrow, but a U on Mo or W can also open a gap in a crystal that is really a metal.", "The magnetic orders were compared without spin–orbit coupling, which is strong on W, and can change which is lowest.", "r²SCAN+U can choose the wrong magnetic order, or give one to a crystal that really has none.", "A U can give moments to a compound with one d electron that really has none, as it does the metal SrVO₃, and VO₂, whose ions really pair."], "caution": "Some of these results are doubtful; see the notes after them.", "values": {"electronic_permittivity": 5.5, "refractive_index": 2.35, "principal_refractive_indices": [2.2, 2.293, 2.531], "birefringence": 0.331, "reflectance_below_the_gap": 0.162, "electronic_polarisability_Å3_per_formula_unit": 12.2, "electronic_permittivity_tensor": [[6.09, 0, 0.63], [0, 5.26, 0], [0.63, 0, 5.16]], "born_charges_e": [{"site": "Ta", "mean": 7.87, "tensor": [[9.47, 0, 1.2], [0, 6.89, 0], [1.54, 0, 7.25]]}, {"site": "W", "mean": 7.64, "tensor": [[9.05, -0.9, 1.96], [-0.19, 7.46, 1.16], [1.74, 0.47, 6.42]]}, {"site": "O1", "mean": -2.83, "tensor": [[-1.85, 0, 0.87], [0, -3.25, 0], [0.85, 0, -3.38]]}, {"site": "O2", "mean": -2.91, "tensor": [[-1.72, -0.73, 0.55], [-0.39, -4.25, 0.94], [0.52, 1.32, -2.76]]}, {"site": "O3", "mean": -3.43, "tensor": [[-6.62, -0.4, -2.57], [0.17, -1.3, 0.14], [-2.58, -0.18, -2.39]]}]}, "structure": {"cell": {"a": 8.41, "b": 6.267, "c": 7.117, "beta": 114.77}, "sites": [["Ta", "4e", 0, 0.4714, 0.25], ["W", "4a", 0, 0, 0], ["O", "4e", 0, 0.1437, 0.25], ["O", "8f", 0.0148, 0.3159, 0.9545], ["O", "8f", 0.244, 0.0287, 0.6309]], "relaxed_in": "r²SCAN+U (U = 3 eV on W)", "starting_structure": "a calculated one from the Alexandria database"}, "ground_state": {"method": "r²SCAN+U", "program": "dft", "energy_above_hull_meV_per_atom": 29, "magnetic_order": "antiferromagnetic"}, "notes_on_the_results": {"notes": ["The structure's stability wasn't tested in HSE06. In r²SCAN+U a vibration at Γ is imaginary, at 80i cm⁻¹."]}, "run_times": {"this_property": ["HSE06 single point (28 atoms, 16 k-points, spin-polarised): 3.6 min on 16 vCPUs (AMD EPYC).", "HSE06 DFPT permittivity and Born charges with their ground state (28 atoms, 16 k-points, spin-polarised): 26 min on 32 vCPUs (AMD EPYC).", "Together these used 15 vCPU-hours."]}}